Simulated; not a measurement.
{"series": "Nb adatoms on faces of Ir", "what_changes": "the face", "about": "These values are gathered from the members' own records, and the series may have further members that aren't given here. A pair of members is compared in the methods that have both. The methods disagree on it if two put it in opposite orders, each by more than any stated margin, and it's otherwise too close to tell if one is within that margin. Signs are counted likewise. A percentage is null where the mean size is within the margin. Agreement between methods doesn't show that they're right.", "quantities": [{"quantity": "barrier for hopping, in the easiest direction, in eV", "methods_and_checks": ["Plane-wave PAW in the DFT code. Sites and paths were searched on a learned potential that was corrected to each member's first method, and were converged in every semilocal one, while any hybrid's values are single points. A barrier for hopping is the highest saddle on the lowest route that was found from the adatom's lowest site to a copy of it, less that site's energy. On flat faces, mostly of metals, r²SCAN+rVV10's barriers have a median error of 26% against 87 measurements, which misses our mark of 20%."], "members": [{"member": "Ir(100)", "r²SCAN+rVV10": 1.281, "PBEsol": 1.29, "RPBE": 1.186}, {"member": "Ir(110)", "note": "Its own record lists a doubt.", "PBEsol": 0.741, "r²SCAN+rVV10": 0.765, "RPBE": 0.684}, {"member": "Ir(111)", "r²SCAN+rVV10": 0.506, "PBEsol": 0.514, "RPBE": 0.485}], "agreement": {"margin": 0.02, "all methods": {"on_each_member's_sign": {"agree": 3, "disagree": 0}, "on_each_pair's_order": {"agree": 3, "disagree": 0}}, "PBEsol against r²SCAN+rVV10": {"on_each_member's_sign": {"agree": 3, "disagree": 0}, "on_each_pair's_order": {"agree": 3, "disagree": 0}, "mean_difference": -0.00233, "mean_absolute_difference_as_percent_of_the_mean_size": 1.6, "mean_absolute_difference_in_changes_between_members_as_percent_of_their_mean_size": 4.3}, "RPBE against r²SCAN+rVV10": {"on_each_member's_sign": {"agree": 3, "disagree": 0}, "on_each_pair's_order": {"agree": 3, "disagree": 0}, "mean_difference": -0.0657, "mean_absolute_difference_as_percent_of_the_mean_size": 7.7, "mean_absolute_difference_in_changes_between_members_as_percent_of_their_mean_size": 9.5}}}, {"quantity": "barrier for exchange with a surface atom, in eV", "methods_and_checks": ["Plane-wave PAW in the DFT code. Sites and paths were searched on a learned potential that was corrected to each member's first method, and were converged in every semilocal one, while any hybrid's values are single points. In an exchange the adatom takes a surface atom's place, and that atom becomes the adatom. On flat faces, mostly of metals, r²SCAN+rVV10's barriers have a median error of 26% against 87 measurements, which misses our mark of 20%."], "members": [{"member": "Ir(100)", "r²SCAN+rVV10": 1.305, "PBEsol": 1.427, "RPBE": 1.135}, {"member": "Ir(110)", "note": "Its own record lists a doubt.", "PBEsol": 0.925, "r²SCAN+rVV10": 0.895, "RPBE": 0.817}], "agreement": {"margin": 0.02, "all methods": {"on_each_member's_sign": {"agree": 2, "disagree": 0}, "on_each_pair's_order": {"agree": 1, "disagree": 0}}, "PBEsol against r²SCAN+rVV10": {"on_each_member's_sign": {"agree": 2, "disagree": 0}, "on_each_pair's_order": {"agree": 1, "disagree": 0}, "mean_difference": 0.076, "mean_absolute_difference_as_percent_of_the_mean_size": 6.9, "mean_absolute_difference_in_changes_between_members_as_percent_of_their_mean_size": 22.4}, "RPBE against r²SCAN+rVV10": {"on_each_member's_sign": {"agree": 2, "disagree": 0}, "on_each_pair's_order": {"agree": 1, "disagree": 0}, "mean_difference": -0.124, "mean_absolute_difference_as_percent_of_the_mean_size": 11.3, "mean_absolute_difference_in_changes_between_members_as_percent_of_their_mean_size": 22.4}}}, {"quantity": "adsorption energy, in eV", "methods_and_checks": ["Plane-wave PAW in the DFT code. Sites and paths were searched on a learned potential that was corrected to each member's first method, and were converged in every semilocal one, while any hybrid's values are single points. An adsorption energy is from the clean slab and the free atom, and is negative where the atom binds. Against 26 measured adsorption energies of metal atoms, nearly all on metals, r²SCAN+rVV10's median error is 26% (0.53 eV; always guessing the measured median gives 15%), and it binds too strongly in 21. That misses our mark of 10%."], "members": [{"member": "Ir(100)", "r²SCAN+rVV10": -8.176, "PBEsol": -8.828, "RPBE": -7.515}, {"member": "Ir(110)", "note": "Its own record lists a doubt.", "PBEsol": -8.805, "r²SCAN+rVV10": -8.037, "RPBE": -7.396}, {"member": "Ir(111)", "r²SCAN+rVV10": -7.089, "PBEsol": -7.789, "RPBE": -6.581}], "agreement": {"margin": 0.02, "all methods": {"on_each_member's_sign": {"agree": 3, "disagree": 0}, "on_each_pair's_order": {"agree": 3, "disagree": 0}}, "PBEsol against r²SCAN+rVV10": {"on_each_member's_sign": {"agree": 3, "disagree": 0}, "on_each_pair's_order": {"agree": 3, "disagree": 0}, "mean_difference": -0.707, "mean_absolute_difference_as_percent_of_the_mean_size": 9.1, "mean_absolute_difference_in_changes_between_members_as_percent_of_their_mean_size": 10.7}, "RPBE against r²SCAN+rVV10": {"on_each_member's_sign": {"agree": 3, "disagree": 0}, "on_each_pair's_order": {"agree": 3, "disagree": 0}, "mean_difference": 0.603, "mean_absolute_difference_as_percent_of_the_mean_size": 7.8, "mean_absolute_difference_in_changes_between_members_as_percent_of_their_mean_size": 14.1}}}]}